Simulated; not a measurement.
{"formula": "Bi4O7", "space_group": "P-1", "property": "point defect", "of": {"defect": "O vacancy", "site": ["O", "2i", 0.2861, 0.0463, 0.4372]}, "method": {"name": "HSE06 supercell at one k-point, with the atoms held where r²SCAN left them after a search in PBEsol, and corrected for its size", "program": "VASP 6.6.1, with our DFT code for the band gap and the permittivities, and pydefect 0.10.1 for the correction", "known_error": "Seven anion vacancies' levels were 0.5 eV from measured ones on average."}, "notes": ["The remaining notes are on the crystal's structure and ground state.", "The gap in r²SCAN is typically 20 to 30% too narrow, by our tests."], "caution": "Some of these results are doubtful; see the notes after them.", "structure": {"cell": {"a": 6.768, "b": 7.008, "c": 7.817, "alpha": 72.69, "beta": 88.8, "gamma": 76.67}, "sites": [["Bi", "1a", 0, 0, 0], ["Bi", "1b", 0, 0, 0.5], ["Bi", "2i", 0.2631, 0.4889, 0.3807], ["Bi", "2i", 0.2739, 0.5193, 0.875], ["Bi", "2i", 0.4837, 0.0065, 0.7586], ["O", "2i", 0.1113, 0.9113, 0.7733], ["O", "2i", 0.1017, 0.6817, 0.535], ["O", "2i", 0.1063, 0.6836, 0.1304], ["O", "2i", 0.2861, 0.0463, 0.4372], ["O", "2i", 0.2844, 0.068, 0.0234], ["O", "2i", 0.4758, 0.3759, 0.6907], ["O", "2i", 0.4739, 0.3387, 0.132]], "relaxed_in": "r²SCAN", "starting_structure": "a measured one from the Crystallography Open Database"}, "values": {"host_band_gap_eV": 2.19, "stable_charges": null, "transition_levels": [{"charges": "+2/0", "above_valence_band_eV": null, "below_conduction_band_eV": null}, {"charges": "0/-2", "above_valence_band_eV": null, "below_conduction_band_eV": null}]}, "ground_state": {"method": "r²SCAN", "program": "our DFT code", "energy_above_hull_meV_per_atom": 0, "magnetic_order": "none"}, "notes_on_the_results": {"notes": ["From another starting structure this defect rearranged the whole cell, so a lower form exists, its energies are upper limits, and its levels may be wrong.", "Charges from +2 to −2 were calculated, in a supercell of 66 atoms whose images lie 10.2 Å apart. There, at one mean-value k-point, away from Γ, VASP relaxed 17 defect structures with PBEsol, and then, with r²SCAN, the best at each charge that the defect held. A relaxation stops, often at its first step in the second functional, once it is predicted to gain under 4 meV more in the first or 8 meV in the second, and that gain is counted. One that runs out of steps may have up to 50 meV left. The size correction (after Kumagai and Oba) uses a static permittivity of 22 to 46 by axis. Of three sites it is on the one that is lowest at a charge of 0, by 0.24 and 0.51 eV in PBEsol. Its other charges were started only there, and on another site its levels may differ. Of the seven sites that O has, only three were calculated.", "VASP then ran HSE06 on five of the defect's structures and on the perfect cell, with the atoms held. Those are the states that were stable in r²SCAN or might become so, and the hybrid hasn't tested any other charge. The valence-band top is the perfect cell's highest level, moved by r²SCAN's step from its k-point to the true top, and the gap of 2.2 eV is HSE06's by our DFT code. These values leave out spin–orbit coupling, which narrows the ground state's gap by 0.04 eV.", "The study in r²SCAN has these doubts. At a charge of +2, but for the move of the valence-band top to HSE06's, holes are bound hardly more deeply than in the perfect crystal, if at all, and may lie on the host. So that charge isn't counted. At a charge of −2, but for the move of the conduction-band bottom to HSE06's, electrons are bound hardly more deeply than in the perfect crystal, if at all, and may lie on the host. So that charge isn't counted. A separate search, for the crystal's doping limits, found this defect lower, with a formation energy at the valence-band top of −2.63 eV at a charge of +4, though perhaps on another site. So a stable charge or a level may be missing or wrong here. Whether a charge more positive than 0 is stable isn't known, since that turns on an energy that this method can't give. Whether a charge more negative than 0 is stable isn't known, since that turns on an energy that this method can't give. The hybrid ran only on its structures, so a level beside a charge of +2 and −2 isn't settled here either.", "As the Fermi level rises through the gap, the defect's charge seems to go from +2 to 0, then −2. (+2/0) isn't settled, and came out 0.90 eV above the valence-band top and 1.29 eV below the conduction-band bottom. It takes more than one electron at once (negative U), and there the charge +1 lies 0.20 eV higher. (0/−2) isn't settled, and came out 1.37 eV above the valence-band top and 0.82 eV below the conduction-band bottom. It takes more than one electron at once (negative U), and there the charge −1 lies 0.30 eV higher.", "Counting from the valence-band top, the study from r²SCAN's energies, in the same gap, has (+2/0) at 0.89 eV; (0/−2) at 1.40 eV. Not all of that study's levels are settled.", "At a charge of 0, its 2 nearest Bi (at first 2.06 to 2.21 Å away) move by up to 0.2 Å outwards and 0.1 Å inwards. At a charge of −2, its 2 nearest Bi (at first 2.06 to 2.21 Å away) move by up to 0.2 Å outwards and 0.1 Å inwards. At a charge of +2, its 2 nearest Bi (at first 2.06 to 2.21 Å away) move about 0.2 Å outwards.", "The remark that a lower form exists rests on a run at a charge of −4, beyond the charges that were calculated here. So a further charge may be stable, but that doesn't show a lower form at any of these."]}, "run_times": {"this_property": ["Our DFT code, r²SCAN single point (22 atoms, 36 k-points): 19 s on 4 vCPUs (Intel Xeon Platinum 8488C).", "Our DFT code, HSE06 single point with band energies (22 atoms, 36 k-points, bands at 5 k-points): 4.5 min on 16 vCPUs (AMD EPYC).", "Our DFT code, r²SCAN single point with band energies (22 atoms, 60 k-points, bands at 4 k-points): 7 s on 16 vCPUs (AMD EPYC).", "Our DFT code, r²SCAN DFPT Γ-point phonons, permittivity and Born charges with their ground state (22 atoms, 48 k-points, 48-point k-mesh for the density and further k-points of its own for the field's response): 3.1 min on 16 vCPUs (AMD EPYC).", "pydefect, finite-size charge corrections, 20 runs: 2 to 3 s each on 4 vCPUs (Intel Xeon), summing to 42 s.", "Its runs, timed or not, include those on the perfect crystal, and the semilocal search for the defect's structures."]}}